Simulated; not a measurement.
{"formula": "NiAsO2", "space_group": "R-3m", "property": "magnetic ground state among collinear orders", "method": {"name": "r²SCAN+U (U = 2.4 eV on Ni)", "program": "dft", "known_error": "On oxides and halides with a U in our tests, it told rightly whether a magnet has a net moment or is an antiferromagnet in 158 of 184, missed measured ordered moments by 0.3 μB on average, and gave an order to 10 of 11 that really have none. Its competing phases and elements may have used any of our builds. Put on one zero, their energies agreed within 0.13 meV per atom in nine of ten, but about one magnetic run in fifty ended in another state."}, "notes": ["The moments are spins alone, and a site's is that within a sphere whose radius is about 0.4 of its atom's shortest bond.", "The polarisation is averaged over about 0.1 eV.", "Moments that are too large can reverse the polarisation's sign, as they do in iron."], "caution": "Some of these results are doubtful; see the notes after them.", "values": {"magnetic_order": "ferromagnetic", "kind_of_order_is_decided_in_this_method": true, "net_moment_μB_per_formula_unit": 1.76, "magnetisation_T": 0.45, "site_moments_μB": {"Ni": 1.62, "O": 0.03}, "spin_polarisation_at_fermi_level_percent": 27, "list_of_orders": [{"order": "parallel spins", "energy_meV_per_magnetic_atom": 0}, {"order": "spins opposed in 1/3 of the Ni–Ni pairs at 2.99 Å, 2/3 at 5.17 Å and 1/6 at 6.17 Å", "energy_meV_per_magnetic_atom": 6.1}, {"order": "spins opposed in none of the Ni–Ni pairs at 2.99 Å, none at 5.17 Å and half at 6.17 Å", "energy_meV_per_magnetic_atom": 11.3}, {"order": "spins opposed in 2/3 of the Ni–Ni pairs at 2.99 Å, 1/3 at 5.17 Å and 2/3 at 6.17 Å", "energy_meV_per_magnetic_atom": 12.0}]}, "structure": {"cell": {"a": 2.986, "c": 17.77}, "sites": [["Ni", "3a", 0, 0, 0], ["As", "3b", 0, 0, 0.5], ["O", "6c", 0, 0, 0.3942]], "relaxed_in": "r²SCAN+U (U = 2.4 eV on Ni)", "starting_structure": "a calculated one from the Alexandria database"}, "ground_state": {"method": "r²SCAN+U", "program": "dft", "energy_above_hull_meV_per_atom": 308}, "notes_on_the_results": {"notes": ["By their coarse meshes of k-points, the list's energies can be several meV off.", "This is the lowest state found from nine collinear starts. The list's distances and energies, per Ni, are from rougher runs with fewer k-points, on the structure relaxed from parallel spins. With the two compared states relaxed and with the full k-points, the best other state lies 5.8 meV per Ni higher. The list leaves out further states, from +14.2 up.", "The electrons with a U may settle in several states, and this is the lowest that a search found in this cell.", "The crystal comes out as a metal with its U, which suits insulators: a U favours moments, and an order of charges or orbitals that would open a gap can be missed."]}}